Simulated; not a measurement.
{"formula": "AcV3(BO3)4", "space_group": "R3", "property": "band gap", "method": {"name": "HSE06, without phonons or spin–orbit coupling, but for the values that name the coupling", "program": "dft", "known_error": "In our tests on seven magnetic oxides of Ti or V, HSE06's gap was 0.9 to 2.2 eV wider than the measured one."}, "notes": ["The least direct gap is taken within one spin.", "HSE06's band edges were sought on its k-mesh, at points where the ground state's bands lie at or near their edges, and where its own levels pointed to a narrower gap. So a place that symmetry doesn't fix is usually taken from those bands, and is only rough.", "Excitations within a partly filled d shell can absorb light far below this gap.", "That is with the moments along c, and is only an estimate, since a magnet's band edges may be other states in the two methods.", "Coordinates of k are in the reciprocal axes of the conventional cell.", "The remaining notes are on the crystal's structure and ground state.", "r²SCAN+U can choose the wrong magnetic order, or give one to a crystal that really has none.", "With a U, an order of the d orbitals can distort a crystal far more than it really does."], "caution": "The crystal's structure or ground state is in some doubt; see the notes after the results.", "structure": {"cell": {"a": 9.679, "c": 7.77}, "sites": [["Ac", "3a", 0, 0, 0], ["V", "9b", 0.0074, 0.559, 0.0244], ["B", "3a", 0, 0, 0.5143], ["B", "9b", 0.1107, 0.3381, 0.8522], ["O", "9b", 0.0105, 0.5895, 0.5333], ["O", "9b", 0.0262, 0.2101, 0.205], ["O", "9b", 0.1327, 0.4354, 0.4866], ["O", "9b", 0.1447, 0.1424, 0.5173]], "relaxed_in": "r²SCAN+U (U = 1 eV on V)", "starting_structure": "a calculated one from the Alexandria database"}, "values": {"band_gap_eV": 3.01, "gap_type": "indirect", "valence_top_at": "zone-boundary point k = (0.5, 0.5, 0)", "conduction_bottom_at": "zone-boundary point k = (0, 1, 0.5)", "least_direct_gap_eV": 3.1, "least_direct_gap_at": "near k = (0.33, 0.67, 0.17)", "band_gap_with_spin_orbit_eV": 2.98, "sizes_of_the_largest_moments_within_atomic_spheres_μB": {"V": 1.52}}, "ground_state": {"method": "r²SCAN+U", "program": "dft", "energy_above_hull_meV_per_atom": 28, "band_gap_eV": 1.5, "band_gap_with_spin_orbit_eV": 1.47, "magnetic_order": "ferromagnetic"}, "notes_on_the_results": {"notes": ["Both edges belong to the majority spin.", "The gap with spin–orbit coupling is HSE06's, less the 0.03 eV that the coupling takes from the gap in r²SCAN+U on this structure.", "The remaining notes are on the crystal's structure and ground state.", "The crystal's relaxation began in space group R32 with 20 atoms in the primitive cell, and didn't keep that symmetry."]}, "run_times": {"this_property": ["HSE06 single point with band energies (20 atoms, 54 k-points, bands at 6 k-points, spin-polarised): 2.6 min on 32 vCPUs (Intel Xeon)."]}}